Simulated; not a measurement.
{"formula": "Ba2ZnS3", "space_group": "Pnma", "property": "electronic permittivity and Born charges", "method": {"name": "HSE06 perturbation theory, with the ions held, on the structure from r²SCAN+rVV10", "program": "dft", "known_error": "In our tests of HSE06 on 19 crystals without moments, the electronic permittivity was typically 2% from the measured one, and at worst 35% too low."}, "notes": ["Those differ slightly, which adds to the error of any difference between the runs, and can by itself fail a check.", "The indices and the reflectance, at normal incidence, hold well below the gap and above the vibrations, and the polarisability is by Clausius and Mossotti's relation. A single permittivity is a mean over directions, and the single index and the reflectance follow from the mean electronic permittivity. The principal indices are listed lowest first, and the birefringence is their spread.", "Tensors have x along a and y in the plane of a and b, and a Born tensor is that of the atom at its site's listed position, with a row for each direction of the field. An element's sites are numbered in the structure's order.", "The structure's stability wasn't tested in HSE06.", "The remaining notes are on the crystal's structure and ground state.", "The gap in r²SCAN+rVV10 is typically 20 to 30% too narrow, by our tests."], "caution": "Some of these results are doubtful; see the notes after them.", "values": {"electronic_permittivity": 4.85, "refractive_index": 2.2, "principal_refractive_indices": [2.179, 2.194, 2.236], "birefringence": 0.058, "reflectance_below_the_gap": 0.141, "electronic_polarisability_Å3_per_formula_unit": 21.2, "electronic_permittivity_tensor": [[4.75, 0, 0], [0, 5.0, 0], [0, 0, 4.81]], "born_charges_e": [{"site": "Ba1", "mean": 2.55, "tensor": [[2.58, 0, -0.42], [0, 2.83, 0], [-0.49, 0, 2.23]]}, {"site": "Ba2", "mean": 2.73, "tensor": [[2.75, 0, -0.04], [0, 2.34, 0], [-0.1, 0, 3.09]]}, {"site": "Zn", "mean": 1.93, "tensor": [[1.61, 0, -0.09], [0, 2.38, 0], [-0.08, 0, 1.79]]}, {"site": "S1", "mean": -2.41, "tensor": [[-2.3, 0, 0.06], [0, -2.27, 0], [-0.02, 0, -2.64]]}, {"site": "S2", "mean": -2.37, "tensor": [[-2.48, 0, 0.05], [0, -2.2, 0], [0.06, 0, -2.44]]}, {"site": "S3", "mean": -2.42, "tensor": [[-2.15, 0, 0.08], [0, -3.09, 0], [0.11, 0, -2.03]]}]}, "structure": {"cell": {"a": 8.78, "b": 4.242, "c": 16.987}, "sites": [["Ba", "4c", 0.0808, 0.25, 0.2124], ["Ba", "4c", 0.2481, 0.25, 0.9553], ["Zn", "4c", 0.1358, 0.25, 0.6348], ["S", "4c", 0.1813, 0.25, 0.771], ["S", "4c", 0.3714, 0.25, 0.5714], ["S", "4c", 0.491, 0.25, 0.102]], "relaxed_in": "r²SCAN+rVV10", "starting_structure": "a calculated one from the Materials Project"}, "ground_state": {"method": "r²SCAN+rVV10", "program": "dft", "energy_above_hull_meV_per_atom": 0, "magnetic_order": "none"}, "notes_on_the_results": {"notes": ["The field's k-mesh was a little too coarse. So HSE06's response is corrected by two thirds of the change that r²SCAN shows from that mesh to a converged one, since HSE06's electronic permittivity changed by about that share in our tests. Uncorrected, the mean electronic permittivity is 4.77."]}, "run_times": {"this_property": ["HSE06 single point (24 atoms, 8 k-points): 28 s on 16 vCPUs (AMD EPYC).", "HSE06 DFPT permittivity and Born charges with their ground state (24 atoms, 8 k-points): 18 min on 32 vCPUs (AMD EPYC).", "r²SCAN DFPT permittivity and Born charges with their ground state (24 atoms, 8 k-points): 98 s on 16 vCPUs (AMD EPYC).", "r²SCAN DFPT permittivity and Born charges with their ground state (24 atoms, 30 k-points, further k-points of its own for the field's response): 58 s on 16 vCPUs (AMD EPYC).", "Together these used 10 vCPU-hours."]}}